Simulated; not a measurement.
{"fragment": "RhO(acac)", "formula": "RhC5H7O3", "abbreviations": {"acac": "acetylacetonate, C5H7O2"}, "face": "Rh(211)", "about": "Part of a network of reactions for the thermal atomic layer deposition of Rh on itself. The slab was cut from the crystal at rev-vdW-DF2's lattice (a = 3.811 Å), and is 8.4 Å thick, with its lowest 50% of atoms held. It has (111) terraces three atoms wide, between (100) steps. In rev-vdW-DF2's tests of this slab with Cl, CO and an adatom, a finer k-mesh than the energies' moved an energy of adsorption by up to 0.02 eV (1.3%), a wider cell (where the site was the same) by 0.006 eV (0.4%), and more held layers by 0.03 eV (1.7%), where the percentages are of those energies' mean size. The clean slab has no moment in rev-vdW-DF2, but r²SCAN+rVV10 has a magnetic state that is 2 meV an atom lower, which isn't used.", "method": "Plane-wave PAW DFT. rev-vdW-DF2 made the structures and vibrations, from starts that learned potentials proposed, and r²SCAN+rVV10, optB88-vdW and RPBE are single points on those structures. optB88-vdW is close kin to rev-vdW-DF2, so their agreement shows little, and RPBE has no dispersion, so it binds large fragments too weakly. A star marks what is adsorbed. Each fragment is alone in its cell on a clean face, where a film that grows is crowded and rough. Energies are electronic, with no zero-point energy unless they say so. The slab is Rh72, with its lowest 36 atoms held, in a cell of 1.07 nm² by 25 Å, with a dipole correction. Its k-mesh is 2×2 shifted for structures and 3×3 for energies, which are extrapolated from a Gaussian smearing of 0.2 eV. Each energy had a search for lower electronic states. rev-vdW-DF2's also tested for a magnet, and the other methods have spin only where it found one. Free molecules and solids were relaxed in rev-vdW-DF2 too, in cells and meshes of their own, and each method has one cutoff for them and the slab. Atoms count as bonded within 1.22 times the sum of their covalent radii plus 0.1 Å, and hollows of different stacking aren't told apart. Wavenumbers are with the slab held still, so by the reduced mass the stretch of a bond to one of its atoms is too low, by up to about half where that atom is much the lighter.", "search": "The learned potential PET-MAD relaxed 112 starts, which were made by docking it at random sites. It then tried 96 changes to the lowest. Another learned potential relaxed 144 more starts. DFT relaxed 5 of the proposed structures.", "known_errors": ["Against 9 binding energies of H, O and small molecules on Ru, Rh and Ir, derived from measurements, the mean absolute error was 0.33 eV (29% of the mean size) in rev-vdW-DF2, 0.49 (43%) in r²SCAN+rVV10, 0.33 (29%) in optB88-vdW and 0.29 (25%) in RPBE. In rev-vdW-DF2, all of them were too strong. RPBE's error is mostly that of NH₃ and two alkanes, which it binds too weakly or not at all. In rev-vdW-DF2, 7 differences between them of over 0.2 eV (0.61 on average) were 25% off, and 100% had the right sign. So rev-vdW-DF2 missed our pass mark (0.2 eV and 25%, with differences under 50% off and 85% right in sign). Trends between faces are barely tested. No measured case had a halogen, a precursor or a large ligand, or was on Mo or a compound.", "In all 26 whole reactions that were checked against tabulated enthalpies (of metal halides, carbonyls and RuO₄), all four methods put the way from the gaseous precursor to the film too far uphill, by a mean 1.6 to 1.9 eV a molecule (47% to 57% of the mean size). Their spread doesn't show this error, and how it's shared among the steps is unknown.", "A random 75 early fragments were searched again, about three times as hard and from another seed. In rev-vdW-DF2 that found a state over 0.1 eV lower (3% of a mean formation energy) in 6 of them, by at most 0.8 eV. The larger ones among them had had about 50 to 65 starts on PET-MAD, where later ones have 112."], "first_starts_that_became_something_else_on_PET-MAD": {"RhO(CH3C(O)CC(CH3)O)* + H*": 2, "RhO* + acac*": 1}, "formation_energy_eV": {"reaction": "Rh(solid) + 5 CH4(g) + 3 H2O(g) → RhO(acac)* + 9.5 H2(g)", "rev-vdW-DF2": 4.11, "r²SCAN+rVV10": 4.39, "optB88-vdW": 3.87, "RPBE": 6.8, "range": "2.93 eV, 61% of their mean size (0.52 eV without RPBE)", "signs": "agree"}, "in_rev-vdW-DF2": {"bonded": "Rh to 5 Rh; C to 1 Rh (×2); O to 1 Rh (×2); O to 2 Rh", "bonds_to_the_slab_Å": {"Rh1–Rh(s)": [2.59, 2.61, 2.64, 2.65, 2.74], "C6–Rh(s)": [2.31], "O7–Rh(s)": [2.0], "C8–Rh(s)": [2.19], "O15–Rh(s)": [2.39], "O16–Rh(s)": [1.99, 2.01]}, "own_bonds_Å": {"C2–C6": 1.51, "C6–O7": 1.32, "C6–C8": 1.45, "C8–C10": 1.44, "C10–C11": 1.5, "Rh1–O15": 2.14, "C10–O15": 1.29, "Rh1–O16": 1.98}, "bader_charge_e": -0.92, "bader_charges_e": {"Rh1": 0.42, "C2": 0.02, "C6": 0.63, "O7": -1.01, "C8": -0.11, "C10": 0.74, "C11": -0.0, "O15": -1.08, "O16": -0.76}, "work_function_eV": {"clean": 5.15, "with_it": 4.68}, "d_band_centre_of_the_bonded_atoms_when_clean_eV": -1.71, "largest_move_of_a_slab_atom_Å": 0.11, "wavenumbers_cm-1": "62 71 87 89 98 117 126 133 144 160 178 239 295 316 322 357 369 400 481 501 512 570 608 823 862 887 966 986 989 994 1143 1197 1277 1336 1343 1351 1402 1408 1415 1421 1427 2915 2923 2964 2988 3030 3039 3054", "poses_and_their_eV_above_it_on_the_structures_mesh": [["Rh to 5 Rh; C to 1 Rh (×2); O to 1 Rh (×2); O to 2 Rh", 0.0], ["Rh to 5 Rh; O to 1 Rh (×2); O to 2 Rh", 0.36], ["Rh to 5 Rh; C to 1 Rh (×2); O to 1 Rh; O to 2 Rh", 0.47], ["Rh to 4 Rh; C to 1 Rh (×2); O to 2 Rh", 0.54]], "structure_Å": "Rh1 0.00 0.00 0.82; C2 3.46 5.37 2.53; H3 3.80 5.26 3.57; H4 4.35 5.57 1.91; H5 2.78 6.23 2.47; C6 2.81 4.09 2.09; O7 3.60 3.04 2.00; C8 1.36 3.98 2.19; H9 0.86 4.84 2.65; C10 0.55 2.80 2.10; C11 -0.88 2.84 2.57; H12 -1.54 2.35 1.84; H13 -1.23 3.86 2.76; H14 -0.95 2.26 3.51; O15 1.01 1.67 1.69; O16 -1.19 -1.40 1.55; Rh(s) -1.01 1.01 -1.40; Rh(s) 1.12 -0.75 -1.42; Rh(s) 1.43 1.80 -0.66; Rh(s) -0.34 -2.47 0.10; Rh(s) -2.44 -0.77 0.11; Rh(s) 1.72 4.39 0.07; Rh(s) 3.86 2.65 0.05"}, "run_times": ["a search for a fragment's poses with the learned potential PET-MAD (88 atoms): 1,037 s on 16 vCPUs (AMD EPYC).", "relaxations with a learned potential, and not DFT (88 atoms): 28 s on one shared H100.", "rev-vdW-DF2 relaxation of a slab, 6 runs (72 to 88 atoms): 34 to 527 s each on 16 vCPUs (AMD EPYC, Intel Xeon).", "rev-vdW-DF2 single point on a slab, with a search for lower electronic states, 3 runs (72 to 88 atoms): 25 to 363 s each on 16 vCPUs (AMD EPYC).", "r²SCAN+rVV10 single point on a slab, with a search for lower electronic states, 2 runs (72 to 88 atoms): 122 to 414 s each on 16 vCPUs (AMD EPYC, Intel Xeon).", "optB88-vdW single point on a slab, with a search for lower electronic states, 2 runs (72 to 88 atoms): 38 to 121 s each on 16 vCPUs (AMD EPYC, Intel Xeon).", "RPBE single point on a slab, with a search for lower electronic states, 2 runs (72 to 88 atoms): 29 to 47 s each on 16 vCPUs (AMD EPYC).", "rev-vdW-DF2 force constants of an adsorbate by finite differences in the DFT code, 3 runs (88 atoms): 540 to 844 s each on 16 vCPUs (AMD EPYC)."]}